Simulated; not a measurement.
{"molecule": "IrCp(py)", "what": "The cross section and rate for the ionisation of (cyclopentadienyl)(pyridine)iridium by electrons, with its polarisability, in the gas", "formula": "C10H10IrN", "ligands": {"Cp": "cyclopentadienyl", "py": "pyridine"}, "about": "Each species is calculated as one molecule in vacuum, in its lowest form found. Molecules are chosen to fill series, and some have never been made.", "note": "IrCp(py) has 4 further Ir–C contacts at a bonding distance (2.10, 2.11, 2.12 Å).", "series": ["The ions of MCp(py), in the gas", "The ions of IrCpL (L neutral), in the gas"], "method": {"structure": "The lowest form found of the neutral, a singlet, from starts that the learned potential OrbMol-v2 proposed. It was relaxed in ωB97X-D3(BJ), in PySCF.", "cross_section": "The binary-encounter-Bethe (BEB) model of Kim and Rudd (Phys. Rev. A 50, 3954), a formula with no fitted constant, on the binding and kinetic energies of Hartree–Fock orbitals from PySCF 2.15.1. Those are in def2-TZVP. The level with the largest share (92%) of the orbital that ωB97X-D3(BJ)'s ion lacks is moved to ωB97M-V's vertical ionisation energy, as is any that lies above that, and the others keep Hartree–Fock's energies, which are often too deep. The rates depend strongly on those levels, so they're rougher than the peak. It's the total over all the ions that a collision gives, but leaves out excitation followed by autoionisation. Orbitals of like energies are listed together. Atoms beyond Ne have that basis uncontracted, and SBKJC core potentials, after Huo and Kim (Chem. Phys. Lett. 319, 576). Ionisation from those cores is left out.", "on_G₀W₀'s_levels": "The same sum, on ωB97X-D3(BJ)'s orbitals in that basis, with their binding energies from PySCF's G₀W₀ (density-fitted, by analytic continuation), and with no level moved. Each estimates a band of the photoelectron spectrum, without spin–orbit coupling, though beyond about 20 eV a real band often breaks up into satellites. Levels that DFT puts deeper than 40 eV only keep DFT's energies, and are marked so. A level's make-up is Löwdin's, in the free atoms' orbitals.", "dipole_and_polarisability": "ωB97M-V without its VV10 term, in PySCF, with all electrons in x2c-TZVPPall and diffuse functions. The polarisability is the electronic part alone, from the dipole in small static fields."}, "checks_against_measurements": ["On 1 measured peak cross section of a transition metal's compound, BEB on Hartree–Fock's levels is off by 0.30 Å² (2.0%), but that is too few to judge. BEB on G₀W₀'s levels is off by 9.7%.", "The rates, and the cross sections away from the peak, aren't checked.", "On 23 measured first photoelectron bands of transition metals' compounds (mostly closed shells), G₀W₀ is off by a mean of 0.25 eV (2.6%) and at most 0.7 eV, which passes the limit of 5% that was set beforehand. Their deeper levels aren't checked.", "On 16 measured polarisabilities (of hydrides, halides, three metallocenes and OsO4), ωB97M-V is off by a mean of 0.31 Å³ (3.6%), which passes the limit of 6% that was set beforehand, as do its trends. It had no case like this one, so this counts as unchecked."], "vertical_ionisation_energy_eV": {"ωB97M-V": 7.46, "PBE0-D3(BJ)": 7.33, "r²SCAN-D4": 7.23, "B2GP-PLYP-D3(BJ)": 7.42}, "Hartree–Fock_orbitals_[binding_eV,kinetic_eV,electrons]": [[7.7, 37.9, 2, "moved to the ionisation energy"], [9.2, 34.2, 2], [10.1, 49.9, 4], [10.3, 40.9, 2], [10.7, 54.2, 2], [11.3, 46.3, 2], [11.7, 39.8, 4], [13.2, 34.8, 2], [14.4, 32.7, 2], [14.9, 36.5, 4], [15.2, 33.3, 2], [15.7, 35.6, 2], [15.9, 30.6, 4], [16.1, 35.9, 2], [17.0, 36.9, 2], [18.0, 34.2, 2], [19.1, 27.2, 2], [20.1, 26.9, 2], [20.7, 35.9, 4], [22.1, 40.1, 2], [23.0, 40.3, 2], [26.9, 41.2, 6], [29.6, 44.5, 2], [32.6, 39.0, 2], [33.5, 46.4, 2], [66.3, 60.0, 6], [113.8, 45.7, 2], [306.2, 435.9, 20], [422.6, 602.0, 2]], "BEB_cross_section_Å²": {"8 eV": 0.125, "10 eV": 0.739, "12 eV": 2.26, "15 eV": 5.2, "20 eV": 10.9, "30 eV": 19.5, "50 eV": 26.9, "70 eV": 28.6, "100 eV": 28.0, "200 eV": 22.4, "500 eV": 13.2, "1000 eV": 8.06}, "its_peak": {"eV": 76, "Å²": 28.6}, "BEB_rate_coefficient_for_Maxwellian_electrons_m³_per_s": {"kT = 2 eV": {"value": 1.2e-15, "with_the_methods'_highest_and_lowest_ionisation_energies": [1.2e-15, 1.3e-15]}, "kT = 3 eV": {"value": 7.8e-15, "with_the_methods'_highest_and_lowest_ionisation_energies": [7.8e-15, 8.1e-15]}, "kT = 5 eV": {"value": 4.3e-14, "with_the_methods'_highest_and_lowest_ionisation_energies": [4.3e-14, 4.4e-14]}, "kT = 10 eV": {"value": 2e-13, "with_the_methods'_highest_and_lowest_ionisation_energies": [2e-13, 2.1e-13]}}, "on_G₀W₀'s_levels": {"G₀W₀_levels_[binding_eV,kinetic_eV,electrons,make-up]": [[7.4, 42.1, 2, "62% C 2p"], [8.3, 50.8, 4, "60% Ir 5d, 24% C 2p"], [8.9, 42.5, 2, "53% C 2p, 22% Ir 5d"], [8.9, 49.2, 2, "62% Ir 5d, 26% C 2p"], [9.8, 38.8, 2, "62% C 2p, 24% N 2p"], [9.8, 44.3, 2, "40% C 2p, 31% Ir 5d"], [11.0, 41.2, 4, "62% C 2p, 26% Ir 5d"], [12.1, 37.3, 2, "61% C 2p, 21% H 1s"], [13.3, 35.4, 6, "76% C 2p"], [13.8, 34.5, 2, "69% C 2p, 25% H 1s"], [14.3, 35.2, 4, "62% C 2p, 24% H 1s"], [14.4, 33.5, 4, "68% C 2p"], [15.1, 35.3, 2, "71% C 2p"], [16.2, 34.9, 2, "43% C 2p, 33% H 1s"], [17.3, 27.5, 2, "57% C 2p, 27% H 1s"], [18.0, 27.3, 2, "50% C 2p, 28% H 1s"], [18.3, 36.7, 4, "48% C 2p, 26% C 2s"], [19.4, 40.9, 2, "39% C 2p, 28% C 2s"], [20.0, 41.4, 2, "37% C 2p, 33% C 2s"], [23.0, 42.1, 6, "56% C 2s, 25% C 2p"], [25.1, 46.2, 2, "49% C 2s, 26% C 2p"], [27.4, 40.4, 2, "58% C 2s, 25% C 2p"], [28.2, 45.4, 2, "40% C 2s, 26% N 2s"], [59.1, 60.7, 4, "99% Ir 5p", "DFT's"], [60.1, 59.9, 2, "97% Ir 5p", "DFT's"], [102.6, 46.7, 2, "95% Ir 5s", "DFT's"], [280.3, 435.5, 20, "99% C 1s", "DFT's"], [391.4, 601.4, 2, "100% N 1s", "DFT's"]], "BEB_cross_section_Å²": {"8 eV": 0.124, "10 eV": 1.46, "12 eV": 3.71, "15 eV": 7.64, "20 eV": 14.7, "30 eV": 24.7, "50 eV": 32.5, "70 eV": 34.0, "100 eV": 32.8, "200 eV": 25.9, "500 eV": 15.2, "1000 eV": 9.17}, "its_peak": {"eV": 71, "Å²": 34.0}, "BEB_rate_coefficient_for_Maxwellian_electrons_m³_per_s": {"kT = 2 eV": 1.9e-15, "kT = 3 eV": 1.1e-14, "kT = 5 eV": 5.9e-14, "kT = 10 eV": 2.6e-13}, "agreement": "Its first level, at 7.43 eV, is 1% below ωB97M-V's vertical ionisation energy without its spin–orbit shift. Its peak is 19% above that on Hartree–Fock's levels, and its rate at kT = 3 eV is 48% above theirs."}, "in_ωB97M-V": {"dipole_moment_D": 3.54, "mean_polarisability_Å³": 21.3}, "atoms_in_ωB97X-D3(BJ)_Å": "Ir 0.000 0.000 0.000; C 0.736 2.034 -0.721; C 1.809 1.226 -0.227; C 1.918 0.050 -1.046; C 0.854 0.117 -2.009; C 0.141 1.347 -1.817; H 0.419 2.993 -0.314; H 2.461 1.479 0.609; H 2.674 -0.729 -0.967; H 0.647 -0.624 -2.779; H -0.711 1.687 -2.403; C -0.096 -2.107 2.079; C -0.084 -0.616 2.024; C -1.360 -0.034 1.602; C -1.914 -0.734 0.488; C -1.051 -1.834 0.073; N -0.595 -2.749 1.104; H 0.241 -2.646 2.975; H 0.480 -0.080 2.793; H -1.818 0.852 2.045; H -2.829 -0.425 -0.019; H -1.293 -2.334 -0.869", "run_times": ["ωB97X-D3(BJ) relaxations of a neutral species, with its vibrations, and its single points in four functionals and with spin–orbit coupling, and its ions at that structure, its Hartree–Fock orbitals and its dipole in small fields, in PySCF (22 atoms): 1,276 s on 16 vCPUs (AMD EPYC).", "ωB97X-D3(BJ) single points of a neutral and its cation, with the neutral's Hartree–Fock orbitals and G0W0 levels, in PySCF (22 atoms): 524 s on 16 vCPUs (AMD EPYC)."]}